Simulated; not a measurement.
{"formula": "MgTe", "space_group": "P6_3/mmc", "property": "self-trapping of a carrier as a small polaron", "of": {"carrier": "electron"}, "method": {"name": "r²SCAN+rVV10 supercell at one k-point, searched from several distortions in PBEsol, with the carrier's self-interaction avoided by taking its energy from an orbital of the distorted, neutral cell and its forces from a run with a twentieth of it", "program": "VASP 6.6.1, with our DFT code for the permittivities", "known_error": "In 34 cases in oxides and halides, of which only three were free holes, it agreed with measurement on whether a carrier traps itself."}, "notes": ["A starting distortion around a single atom was calculated for Mg, and for no other element.", "The values leave out spin–orbit coupling.", "The remaining notes are on the crystal's structure and ground state.", "The gap in r²SCAN+rVV10 is typically 20 to 30% too narrow, by our tests.", "With spin–orbit coupling a gap in r²SCAN+rVV10 is usually too narrow, so it needn't be nearer the real one than the gap without."], "caution": "The crystal's structure or ground state is in some doubt; see the notes after the results.", "values": {"trapping_energy_eV": 0.0}, "structure": {"cell": {"a": 4.191, "c": 6.839}, "sites": [["Mg", "2a", 0, 0, 0], ["Te", "2c", "1/3", "2/3", 0.25]], "relaxed_in": "r²SCAN+rVV10", "starting_structure": "a calculated one from the Open Quantum Materials Database"}, "ground_state": {"method": "r²SCAN+rVV10", "program": "our DFT code", "energy_above_hull_meV_per_atom": 23, "magnetic_order": "none"}, "notes_on_the_results": {"notes": ["The supercell has 48 atoms, and its images lie 10.8 Å apart. In that cell, at one mean-value k-point, away from Γ, VASP relaxed two starting distortions with PBEsol, in which none bound the electron, and then the likeliest of them with r²SCAN+rVV10. In r²SCAN+rVV10, at that k-point, the undistorted cell's lowest empty orbital is 64% on Mg and 36% on Te, counting only what lies within spheres about the atoms, which would miss much of it if it is s-like.", "No self-trapped electron was found. From the likeliest starting structure it spread too far to count as localised in both functionals, even when the forces that it exerts on the atoms were artificially increased. So the trapping energy is given as 0. A large polaron, wider than the cell, isn't ruled out.", "The remaining notes are on the crystal's structure and ground state.", "The crystal lies 23 meV per atom above another structure of this formula, a measured one (COD 1538744) in space group P6_3mc."]}, "run_times": {"this_property": ["Our DFT code, r²SCAN single point, 2 runs (4 atoms): 4 s (144 k-points) and 6 s (486 k-points) on 4 vCPUs (AMD EPYC).", "Our DFT code, r²SCAN single point with band energies, 2 runs (4 atoms, 144 k-points): 3 s (bands at 21 k-points) and 7 s (bands at 65 k-points) on 4 vCPUs (AMD EPYC).", "Our DFT code, r²SCAN DFPT Γ-point phonons, permittivity and Born charges with their ground state (4 atoms, 196 k-points, 600-point k-mesh for the density and further k-points of its own for the field's response): 49 s on 4 vCPUs (AMD EPYC)."]}}